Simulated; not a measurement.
{"material": "amorphous SiO₂/largely crystalline HfO₂ with an oxide layer of 75% Sc and 25% V", "family": "dipole layers between amorphous silica and largely crystalline hafnia", "design": {"dopant": "V", "codopant": "Sc", "share": 75}, "added_cations_1e14_per_cm2": {"Sc": 5.44, "V": 1.81}, "method": "Learned potentials made this structure. NEP89 quenched the two films, and PET-MAD relaxed them, and then, with every mass set to 25 u, melted the middle of the stack at 5000 K, held it at 3200 K for 4.5 ps, cooled it to 1400 K in 9 ps and then to 100 K, and relaxed it. r²SCAN at 500 eV (PAW, Γ point, dipole correction) then relaxed it for up to 12 steps, towards 0.12 eV/Å. Atoms tagged 0 stayed where the potentials put them, and those tagged 2 moved as one body. The undoped stacks' and crystalline oxides' values were calculated beforehand in the DFT code, with the same PAW files. A threshold shift is the vacuum step of a blank, which is the same stack with a layer of HfO₂, less this stack's.", "check_against_measurements": "This method missed its check: for six elements, differences between mean shifts were 0.32 V off, where 0.25 was allowed and predicting no change gives 0.44. That supports a large change's direction, and not its size. The other quantities are unchecked. Measured with Sc alone, in other stacks: −0.05 V for a whole film of its oxide, with fixed charge taken out (Adachi et al., ECS Transactions 11(4), 157, 2007). No measured shift was compared for V.", "limits": "There is no silicon channel, gate metal or fixed charge, and the layer was put at the interface by hand. The potentials have no explicit long-range electrostatics. PET-MAD's energies favour large dipoles more than r²SCAN's do, so it probably exaggerates differences between layers. The slab's free faces can set its gap. The melt's height is fixed by an assumed volume for each oxide, which the added thickness mostly repeats.", "note": "This is one small glass. Its step scatters from glass to glass by 0.6 to 1.2 V, depending on the layer, so only the mean of many is a prediction. A state's shares are as the DFT code divides it among the atoms, and another division would give other shares.", "zero_of_the_shifts": "The blank only adds HfO₂ to HfO₂, which should shift nothing, yet its vacuum step lies 0.26 ± 0.05 V from that of the stack with no layer, for an unknown cause. So the zero of these shifts is unsure by about that much, and those from the blank were mostly more negative than the measured ones. This layer's mean shift is negative from the blank and positive from the stack with no layer, so the calculation doesn't show which way it moves a threshold.", "threshold_shift_of_all_cells_V": {"mean": -0.195, "standard_error": 0.083, "cells": 126, "mean_from_the_stack_with_no_layer": 0.074}, "r2SCAN": {"vacuum_step_hafnia_less_silica_eV": -0.677, "slab_gap_eV": 1.534, "highest_filled_state_shares": {"Si": 0.0, "O": 0.95, "Hf": 0.05, "V": 0.0, "Sc": 0.0}, "lowest_empty_state_shares": {"Si": 0.02, "O": 0.24, "Hf": 0.0, "V": 0.74, "Sc": 0.0}, "threshold_shift_V": -0.863, "largest_force_left_eV_per_angstrom": 0.11, "dopants": {"Sc": {"effective_coordination_number": 5.26, "oxygen_bond_angstrom": 2.094, "share_of_its_oxygens_on_Si": 0.39, "share_of_its_oxygens_on_Hf": 0.68}, "V": {"effective_coordination_number": 3.79, "oxygen_bond_angstrom": 1.719, "share_of_its_oxygens_on_Si": 0.44, "share_of_its_oxygens_on_Hf": 0.44}}, "Si_O_Si_bridges": 40, "oxygens_on_one_Si": 16, "O_O_bonds": 0}, "structure_from_the_learned_potentials": {"cell_angstrom": [10.5, 10.5, 30.0], "elements": "Si O Si O O O O Si Si Si O Si Si O O O O O Si O O O Si Si O O Si O O Si Si O Si O O O O O Si O O Si O O O O O Si Si O O O O Si Si O O O O O O Si Si O O O O Si O Si O O O Hf Hf O Hf Hf O Hf Hf O O O O O O O O O Hf Hf Hf O O O O O O O Hf Hf Hf Hf O O O O Hf O O O Hf O O Hf O O O O O Hf O O O O O Hf O O O O Hf O Hf Hf Hf Hf O O O O O Hf O O O V Sc O Sc O Sc O O O O V O Sc O Sc O O Sc O", "tags": "1111100100001101100111010101011000010011100001010010110000011100101110112221112112112111112221111212111212121111121222121121221211121111121112211111111111111111111111", "positions_angstrom": [[6.519, 6.713, 10.128], [8.986, 1.146, 13.631], [2.347, 5.952, 12.28], [6.212, 1.646, 12.955], [7.083, 0.248, 9.989], [4.228, 0.771, 6.396], [3.615, 0.023, 8.751], [0.292, 5.291, 10.117], [8.544, 1.323, 6.512], [1.654, 8.799, 7.017], [7.317, 7.693, 6.494], [6.32, 3.353, 6.548], [3.866, 3.684, 15.952], [7.352, 3.207, 10.214], [10.498, 6.438, 8.938], [7.22, 6.404, 20.42], [9.425, 4.671, 10.701], [3.289, 8.769, 6.847], [4.272, 9.977, 7.366], [6.921, 8.164, 10.691], [1.225, 2.694, 12.448], [4.063, 3.128, 17.524], [1.027, 1.058, 6.228], [5.886, 2.981, 9.587], [3.034, 5.487, 8.413], [5.052, 1.994, 10.558], [7.544, 6.204, 7.136], [2.736, 7.406, 12.929], [8.376, 9.32, 8.377], [4.984, 1.184, 11.963], [7.965, 4.287, 11.24], [3.107, 3.1, 7.522], [0.102, 6.146, 7.358], [7.594, 2.522, 5.964], [7.888, 10.376, 6.096], [7.999, 3.523, 12.679], [9.104, 5.886, 6.829], [1.35, 9.315, 8.558], [1.902, 1.321, 12.003], [0.991, 0.172, 12.774], [0.983, 6.019, 11.391], [2.081, 4.222, 8.058], [1.308, 1.248, 7.833], [0.946, 4.78, 7.05], [2.177, 1.953, 5.45], [2.301, 5.103, 13.673], [8.712, 1.345, 8.157], [6.678, 9.67, 11.137], [7.343, 9.203, 7.097], [6.665, 4.953, 6.556], [7.677, 2.444, 15.162], [1.139, 9.95, 5.969], [9.618, 0.293, 10.496], [4.015, 5.527, 9.728], [8.544, 0.18, 9.281], [5.803, 9.532, 7.488], [6.145, 2.661, 8.027], [0.892, 7.412, 6.708], [7.179, 6.339, 8.715], [7.02, 5.624, 11.239], [1.211, 4.071, 9.465], [7.641, 2.187, 13.535], [2.012, 0.276, 8.945], [4.918, 3.121, 5.712], [3.389, 5.343, 11.206], [10.025, 1.533, 5.868], [1.845, 0.902, 10.417], [10.268, 6.097, 14.984], [5.062, 4.343, 9.541], [3.613, 2.255, 6.222], [4.924, 6.861, 9.836], [9.831, 4.659, 14.373], [2.017, 9.679, 22.702], [9.023, 8.008, 23.832], [0.284, 5.571, 22.224], [9.09, 1.569, 19.771], [9.055, 2.624, 21.571], [8.825, 7.978, 20.152], [9.033, 4.582, 22.729], [3.892, 5.111, 18.519], [5.436, 7.726, 19.958], [7.274, 6.763, 23.96], [2.422, 3.022, 15.584], [7.126, 1.268, 21.38], [5.522, 1.616, 23.406], [9.879, 9.659, 15.789], [9.344, 4.517, 18.064], [3.804, 6.227, 20.325], [3.795, 8.894, 20.421], [3.888, 1.102, 21.269], [3.764, 0.28, 23.239], [7.266, 0.28, 23.25], [5.521, 8.016, 23.825], [5.538, 1.183, 18.825], [1.842, 4.216, 18.324], [4.888, 9.1, 18.236], [2.472, 6.714, 18.378], [3.776, 9.202, 24.542], [9.016, 9.581, 18.729], [9.024, 1.612, 23.422], [0.164, 0.22, 19.592], [1.767, 2.296, 17.498], [3.702, 0.215, 19.278], [3.784, 5.574, 22.222], [0.377, 6.277, 20.162], [2.023, 1.616, 23.404], [7.785, 1.103, 17.326], [2.013, 7.109, 22.025], [7.183, 4.946, 18.926], [3.69, 3.632, 21.236], [3.828, 5.283, 16.27], [8.955, 6.387, 15.927], [1.998, 2.637, 21.591], [5.534, 4.588, 22.719], [9.977, 8.814, 12.26], [0.263, 0.278, 23.249], [5.514, 7.108, 22.02], [3.774, 6.761, 23.963], [8.581, 6.899, 18.498], [0.269, 9.198, 24.55], [10.384, 2.696, 15.996], [9.242, 1.039, 15.985], [7.263, 9.201, 24.55], [1.963, 1.684, 19.544], [2.033, 4.586, 22.72], [0.274, 6.757, 23.969], [7.486, 3.808, 20.878], [7.289, 5.572, 22.222], [1.904, 9.584, 18.952], [7.034, 9.006, 20.204], [0.276, 3.637, 21.18], [5.523, 9.681, 22.69], [5.968, 2.045, 16.849], [0.159, 8.888, 20.559], [0.505, 5.782, 18.14], [8.947, 8.196, 16.972], [5.53, 2.795, 21.442], [2.02, 8.011, 23.83], [0.294, 0.799, 17.551], [2.068, 8.665, 15.284], [0.346, 1.098, 21.453], [9.027, 7.105, 22.024], [9.017, 9.675, 22.704], [2.005, 7.82, 20.055], [2.921, 0.653, 17.322], [6.94, 3.879, 17.22], [7.053, 8.663, 16.541], [5.402, 9.092, 16.544], [8.724, 4.133, 16.216], [7.791, 9.992, 12.277], [7.435, 0.443, 19.358], [5.408, 0.211, 15.996], [1.402, 9.532, 16.913], [0.358, 7.86, 17.596], [5.228, 10.086, 11.676], [4.544, 7.966, 15.644], [1.026, 5.781, 16.015], [9.511, 10.344, 12.211], [5.619, 6.318, 18.403], [1.29, 8.707, 13.461], [5.1, 3.016, 15.229], [2.863, 6.77, 15.159], [0.146, 7.226, 13.979], [3.466, 1.281, 12.516], [1.027, 3.561, 14.19], [5.457, 4.057, 19.582]]}, "structure_after_r2SCAN": {"cell_angstrom": [10.5, 10.5, 30.0], "elements": "Si O Si O O O O Si Si Si O Si Si O O O O O Si O O O Si Si O O Si O O Si Si O Si O O O O O Si O O Si O O O O O Si Si O O O O Si Si O O O O O O Si Si O O O O Si O Si O O O Hf Hf O Hf Hf O Hf Hf O O O O O O O O O Hf Hf Hf O O O O O O O Hf Hf Hf Hf O O O O Hf O O O Hf O O Hf O O O O O Hf O O O O O Hf O O O O Hf O Hf Hf Hf Hf O O O O O Hf O O O V Sc O Sc O Sc O O O O V O Sc O Sc O O Sc O", "tags": "1111100100001101100111010101011000010011100001010010110000011100101110112221112112112111112221111212111212121111121222121121221211121111121112211111111111111111111111", "positions_angstrom": [[6.503, 6.742, 10.113], [8.945, 1.205, 13.54], [2.336, 5.961, 12.22], [6.174, 1.668, 12.863], [7.077, 0.264, 9.972], [4.228, 0.771, 6.396], [3.615, 0.023, 8.751], [0.276, 5.276, 10.095], [8.544, 1.323, 6.512], [1.654, 8.799, 7.017], [7.317, 7.693, 6.494], [6.32, 3.353, 6.548], [3.752, 3.692, 15.784], [7.324, 3.217, 10.201], [10.498, 6.438, 8.938], [7.082, 6.445, 20.215], [9.401, 4.664, 10.654], [3.289, 8.769, 6.847], [4.272, 9.977, 7.366], [6.902, 8.194, 10.655], [1.183, 2.75, 12.342], [3.926, 3.133, 17.354], [1.027, 1.058, 6.228], [5.863, 2.991, 9.574], [3.034, 5.487, 8.413], [4.989, 2.006, 10.504], [7.544, 6.204, 7.136], [2.73, 7.427, 12.819], [8.376, 9.32, 8.377], [4.928, 1.196, 11.912], [7.938, 4.318, 11.201], [3.107, 3.1, 7.522], [0.102, 6.146, 7.358], [7.594, 2.522, 5.964], [7.888, 10.376, 6.096], [7.946, 3.573, 12.638], [9.104, 5.886, 6.829], [1.35, 9.315, 8.558], [1.861, 1.361, 11.972], [0.936, 0.228, 12.746], [0.969, 6.012, 11.348], [2.081, 4.222, 8.058], [1.308, 1.248, 7.833], [0.946, 4.78, 7.05], [2.177, 1.953, 5.45], [2.27, 5.118, 13.604], [8.712, 1.345, 8.157], [6.658, 9.692, 11.123], [7.343, 9.203, 7.097], [6.665, 4.953, 6.556], [7.583, 2.483, 15.049], [1.139, 9.95, 5.969], [9.612, 0.314, 10.483], [4.021, 5.541, 9.712], [8.544, 0.18, 9.281], [5.803, 9.532, 7.488], [6.145, 2.661, 8.027], [0.892, 7.412, 6.708], [7.179, 6.339, 8.715], [7.003, 5.656, 11.221], [1.199, 4.059, 9.449], [7.587, 2.219, 13.438], [2.012, 0.276, 8.945], [4.918, 3.121, 5.712], [3.39, 5.327, 11.175], [10.025, 1.533, 5.868], [1.83, 0.901, 10.403], [10.176, 6.147, 14.818], [5.078, 4.372, 9.509], [3.613, 2.255, 6.222], [4.909, 6.885, 9.816], [9.73, 4.724, 14.19], [1.872, 9.71, 22.5], [8.878, 8.038, 23.63], [0.139, 5.602, 22.022], [8.953, 1.594, 19.586], [8.907, 2.654, 21.379], [8.687, 8.009, 19.957], [8.887, 4.612, 22.528], [3.744, 5.12, 18.341], [5.295, 7.75, 19.757], [7.128, 6.793, 23.758], [2.312, 3.03, 15.425], [6.986, 1.304, 21.184], [5.376, 1.646, 23.205], [9.778, 9.706, 15.608], [9.202, 4.559, 17.86], [3.669, 6.264, 20.125], [3.66, 8.932, 20.225], [3.754, 1.137, 21.067], [3.619, 0.31, 23.037], [7.12, 0.31, 23.049], [5.375, 8.046, 23.624], [5.398, 1.204, 18.639], [1.7, 4.252, 18.157], [4.755, 9.115, 18.027], [2.334, 6.747, 18.183], [3.63, 9.232, 24.34], [8.891, 9.618, 18.539], [8.878, 1.642, 23.22], [0.029, 0.254, 19.418], [1.63, 2.344, 17.33], [3.559, 0.25, 19.093], [3.638, 5.605, 22.02], [0.238, 6.312, 19.972], [1.877, 1.646, 23.202], [7.648, 1.115, 17.16], [1.867, 7.139, 21.824], [7.023, 4.972, 18.74], [3.541, 3.669, 21.031], [3.716, 5.284, 16.124], [8.852, 6.469, 15.725], [1.848, 2.679, 21.402], [5.389, 4.619, 22.517], [9.972, 8.832, 12.158], [0.117, 0.308, 23.048], [5.369, 7.138, 21.818], [3.628, 6.791, 23.761], [8.482, 6.938, 18.298], [0.124, 9.228, 24.349], [10.278, 2.763, 15.843], [9.148, 1.086, 15.869], [7.118, 9.231, 24.349], [1.826, 1.713, 19.365], [1.888, 4.616, 22.519], [0.129, 6.787, 23.767], [7.34, 3.842, 20.679], [7.143, 5.602, 22.02], [1.766, 9.621, 18.782], [6.89, 9.037, 19.999], [0.126, 3.675, 20.981], [5.377, 9.711, 22.488], [5.833, 2.053, 16.691], [0.019, 8.922, 20.381], [0.363, 5.828, 17.962], [8.828, 8.257, 16.789], [5.372, 2.818, 21.252], [1.874, 8.041, 23.629], [0.155, 0.845, 17.383], [2.0, 8.685, 15.16], [0.205, 1.144, 21.263], [8.881, 7.135, 21.822], [8.872, 9.706, 22.503], [1.866, 7.858, 19.86], [2.771, 0.686, 17.141], [6.804, 3.899, 17.045], [6.941, 8.719, 16.338], [5.283, 9.115, 16.346], [8.583, 4.195, 16.032], [7.77, 9.992, 12.268], [7.296, 0.461, 19.178], [5.266, 0.238, 15.804], [1.282, 9.579, 16.746], [0.239, 7.905, 17.42], [5.195, 10.102, 11.634], [4.467, 7.968, 15.432], [0.904, 5.785, 15.862], [9.488, 10.358, 12.187], [5.48, 6.34, 18.207], [1.292, 8.737, 13.337], [4.986, 3.027, 15.064], [2.774, 6.783, 15.051], [0.159, 7.244, 13.824], [3.421, 1.299, 12.485], [0.915, 3.614, 14.085], [5.308, 4.078, 19.385]]}, "run_times": ["melt and quench of 2 cells with the learned potential PET-MAD, 64 runs (166 atoms): 2,687 to 6,491 s each on 4 vCPUs (AMD EPYC, Intel Xeon).", "r²SCAN relaxation, 128 runs (166 atoms): 112 to 1,077 s each on 16 vCPUs (AMD EPYC, Intel Xeon).", "HSE06 single point, 4 runs (166 atoms): 555 to 1,062 s each on 16 vCPUs (AMD EPYC, Intel Xeon)."]}